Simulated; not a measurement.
{"formula": "TiO(IO3)2", "space_group": "Cmc2_1", "property": "infrared spectrum", "method": {"name": "r²SCAN+rVV10, from the harmonic vibrations at Γ and the Born charges, with the response to a field in r²SCAN", "program": "dft", "known_error": "In our tests of r²SCAN on 200 measured infrared and Raman lines of 41 crystals, half of the frequencies were within 1.6% and nine in ten within 7%, soft ones worst, but no intensity was compared with a measurement."}, "notes": ["By symmetry, the optical modes are 14A2, seen in Raman spectra alone; and 15A1 + 13B1 + 15B2, seen in both Raman and infrared spectra.", "Only a few kinds of bond are examined in naming a mode's motion, so it may also stretch others.", "The lines are at their harmonic, transverse frequencies. Stability away from Γ wasn't calculated. Intensities are areas, averaged over directions and for a mole of the formula as it's written. A relative one has the largest as 100, and is null where symmetry forbids the line. Brackets give the direction of the field that is absorbed. Only the main shares of the kinetic energy are given.", "The values leave out spin–orbit coupling.", "The remaining notes are on the crystal's structure and ground state.", "The gap in r²SCAN+rVV10 is typically 20 to 30% too narrow, by our tests."], "values": {"infrared_active_lines": 43, "strongest_line_cm-1": 532, "its_intensity_km_per_mol": 2910, "total_intensity_km_per_mol": 12460, "highest_polar_longitudinal_frequency_cm-1": 883, "lines": [{"frequency_cm-1": 60, "symmetry": "A1 (∥ c)", "relative_intensity": 0, "raman_active": true, "kinetic_energy": "I 75%, O 25%"}, {"frequency_cm-1": 68, "symmetry": "A2", "relative_intensity": null, "raman_active": true, "kinetic_energy": "I 67%, O 30%"}, {"frequency_cm-1": 81, "symmetry": "A2", "relative_intensity": null, "raman_active": true, "kinetic_energy": "I 61%, O 39%"}, {"frequency_cm-1": 89, "symmetry": "B2 (∥ b)", "relative_intensity": 0, "raman_active": true, "kinetic_energy": "I 54%, O 27%, Ti 18%"}, {"frequency_cm-1": 95, "symmetry": "B1 (∥ a)", "relative_intensity": 0, "raman_active": true, "kinetic_energy": "O 83%, I 17%"}, {"frequency_cm-1": 121, "symmetry": "B1 (∥ a)", "relative_intensity": 2, "raman_active": true, "kinetic_energy": "I 60%, O 27%"}, {"frequency_cm-1": 123, "symmetry": "B2 (∥ b)", "relative_intensity": 0, "raman_active": true, "kinetic_energy": "O 72%, I 27%"}, {"frequency_cm-1": 126, "symmetry": "B2 (∥ b)", "relative_intensity": 0, "raman_active": true, "kinetic_energy": "O 55%, I 45%"}, {"frequency_cm-1": 135, "symmetry": "A1 (∥ c)", "relative_intensity": 0, "raman_active": true, "kinetic_energy": "I 56%, O 39%"}, {"frequency_cm-1": 137, "symmetry": "A1 (∥ c)", "relative_intensity": 0, "raman_active": true, "kinetic_energy": "O 46%, Ti 41%"}, {"frequency_cm-1": 146, "symmetry": "A2", "relative_intensity": null, "raman_active": true, "kinetic_energy": "O 82%, I 17%"}, {"frequency_cm-1": 150, "symmetry": "A1 (∥ c)", "relative_intensity": 0, "raman_active": true, "kinetic_energy": "O 59%, Ti 35%"}, {"frequency_cm-1": 161, "symmetry": "A2", "relative_intensity": null, "raman_active": true, "kinetic_energy": "I 88%"}, {"frequency_cm-1": 177, "symmetry": "B1 (∥ a)", "relative_intensity": 0, "raman_active": true, "kinetic_energy": "O 61%, I 39%"}, {"frequency_cm-1": 200, "symmetry": "B1 (∥ a)", "relative_intensity": 14, "raman_active": true, "kinetic_energy": "O 81%, I 19%"}, {"frequency_cm-1": 208, "symmetry": "A2", "relative_intensity": null, "raman_active": true, "kinetic_energy": "O 52%, Ti 48%"}, {"frequency_cm-1": 218, "symmetry": "B2 (∥ b)", "relative_intensity": 11, "raman_active": true, "kinetic_energy": "O 77%"}, {"frequency_cm-1": 219, "symmetry": "A1 (∥ c)", "relative_intensity": 2, "raman_active": true, "kinetic_energy": "O 57%, I 41%"}, {"frequency_cm-1": 236, "symmetry": "A1 (∥ c)", "relative_intensity": 54, "raman_active": true, "kinetic_energy": "Ti 54%, O 45%"}, {"frequency_cm-1": 237, "symmetry": "B2 (∥ b)", "relative_intensity": 0, "raman_active": true, "kinetic_energy": "O 77%, I 23%"}, {"frequency_cm-1": 252, "symmetry": "A2", "relative_intensity": null, "raman_active": true, "kinetic_energy": "O 73%, I 27%"}, {"frequency_cm-1": 261, "symmetry": "A1 (∥ c)", "relative_intensity": 2, "raman_active": true, "kinetic_energy": "O 78%"}, {"frequency_cm-1": 261, "symmetry": "B1 (∥ a)", "relative_intensity": 0, "raman_active": true, "kinetic_energy": "O 74%, I 26%"}, {"frequency_cm-1": 273, "symmetry": "B1 (∥ a)", "relative_intensity": 11, "raman_active": true, "kinetic_energy": "O 84%"}, {"frequency_cm-1": 279, "symmetry": "A2", "relative_intensity": null, "raman_active": true, "kinetic_energy": "O 98%"}, {"frequency_cm-1": 291, "symmetry": "B2 (∥ b)", "relative_intensity": 1, "raman_active": true, "kinetic_energy": "O 63%, Ti 19%, I 18%"}, {"frequency_cm-1": 291, "symmetry": "A2", "relative_intensity": null, "raman_active": true, "kinetic_energy": "O 96%"}, {"frequency_cm-1": 306, "symmetry": "A1 (∥ c)", "relative_intensity": 8, "raman_active": true, "kinetic_energy": "O 87%"}, {"frequency_cm-1": 317, "symmetry": "B1 (∥ a)", "relative_intensity": 17, "raman_active": true, "kinetic_energy": "O 85%"}, {"frequency_cm-1": 326, "symmetry": "A2", "relative_intensity": null, "raman_active": true, "kinetic_energy": "O 57%, Ti 37%"}, {"frequency_cm-1": 330, "symmetry": "B2 (∥ b)", "relative_intensity": 0, "raman_active": true, "kinetic_energy": "O 86%"}, {"frequency_cm-1": 346, "symmetry": "B1 (∥ a)", "relative_intensity": 16, "raman_active": true, "kinetic_energy": "Ti 47%, O 40%", "motion": "stretches Ti–O"}, {"frequency_cm-1": 357, "symmetry": "B2 (∥ b)", "relative_intensity": 30, "raman_active": true, "kinetic_energy": "O 58%, Ti 36%", "motion": "stretches Ti–O"}, {"frequency_cm-1": 361, "symmetry": "A1 (∥ c)", "relative_intensity": 0, "raman_active": true, "kinetic_energy": "O 93%"}, {"frequency_cm-1": 371, "symmetry": "A1 (∥ c)", "relative_intensity": 0, "raman_active": true, "kinetic_energy": "O 78%, Ti 20%", "motion": "stretches Ti–O"}, {"frequency_cm-1": 376, "symmetry": "A2", "relative_intensity": null, "raman_active": true, "kinetic_energy": "O 89%"}, {"frequency_cm-1": 376, "symmetry": "B1 (∥ a)", "relative_intensity": 2, "raman_active": true, "kinetic_energy": "O 84%"}, {"frequency_cm-1": 383, "symmetry": "B2 (∥ b)", "relative_intensity": 0, "raman_active": true, "kinetic_energy": "O 76%"}, {"frequency_cm-1": 419, "symmetry": "B1 (∥ a)", "relative_intensity": 1, "raman_active": true, "kinetic_energy": "O 84%"}, {"frequency_cm-1": 423, "symmetry": "B2 (∥ b)", "relative_intensity": 0, "raman_active": true, "kinetic_energy": "O 86%"}, {"frequency_cm-1": 460, "symmetry": "B2 (∥ b)", "relative_intensity": 5, "raman_active": true, "kinetic_energy": "Ti 53%, O 44%", "motion": "stretches Ti–O"}, {"frequency_cm-1": 467, "symmetry": "A2", "relative_intensity": null, "raman_active": true, "kinetic_energy": "O 100%"}, {"frequency_cm-1": 470, "symmetry": "A1 (∥ c)", "relative_intensity": 23, "raman_active": true, "kinetic_energy": "O 97%"}, {"frequency_cm-1": 532, "symmetry": "A1 (∥ c)", "relative_intensity": 100, "raman_active": true, "kinetic_energy": "O 92%", "motion": "stretches Ti–O"}, {"frequency_cm-1": 589, "symmetry": "A2", "relative_intensity": null, "raman_active": true, "kinetic_energy": "O 90%", "motion": "stretches I–O"}, {"frequency_cm-1": 631, "symmetry": "A1 (∥ c)", "relative_intensity": 24, "raman_active": true, "kinetic_energy": "O 93%", "motion": "stretches I–O"}, {"frequency_cm-1": 654, "symmetry": "B1 (∥ a)", "relative_intensity": 3, "raman_active": true, "kinetic_energy": "O 92%", "motion": "stretches I–O"}, {"frequency_cm-1": 684, "symmetry": "A2", "relative_intensity": null, "raman_active": true, "kinetic_energy": "O 93%", "motion": "stretches I–O"}, {"frequency_cm-1": 692, "symmetry": "B1 (∥ a)", "relative_intensity": 46, "raman_active": true, "kinetic_energy": "O 90%", "motion": "stretches I–O"}, {"frequency_cm-1": 694, "symmetry": "B2 (∥ b)", "relative_intensity": 2, "raman_active": true, "kinetic_energy": "O 85%", "motion": "stretches I–O and Ti–O"}, {"frequency_cm-1": 746, "symmetry": "B2 (∥ b)", "relative_intensity": 0, "raman_active": true, "kinetic_energy": "O 87%", "motion": "stretches I–O"}, {"frequency_cm-1": 772, "symmetry": "A1 (∥ c)", "relative_intensity": 0, "raman_active": true, "kinetic_energy": "O 90%", "motion": "stretches I–O"}, {"frequency_cm-1": 775, "symmetry": "B2 (∥ b)", "relative_intensity": 51, "raman_active": true, "kinetic_energy": "O 91%", "motion": "stretches I–O"}, {"frequency_cm-1": 784, "symmetry": "A1 (∥ c)", "relative_intensity": 0, "raman_active": true, "kinetic_energy": "O 94%", "motion": "stretches I–O"}, {"frequency_cm-1": 851, "symmetry": "B1 (∥ a)", "relative_intensity": 0, "raman_active": true, "kinetic_energy": "O 90%", "motion": "stretches I–O"}, {"frequency_cm-1": 858, "symmetry": "A2", "relative_intensity": null, "raman_active": true, "kinetic_energy": "O 90%", "motion": "stretches I–O"}, {"frequency_cm-1": 880, "symmetry": "B2 (∥ b)", "relative_intensity": 0, "raman_active": true, "kinetic_energy": "O 91%", "motion": "stretches Ti–O"}]}, "structure": {"cell": {"a": 10.173, "b": 8.062, "c": 7.186}, "sites": [["Ti", "4a", 0, 0.0054, 0], ["I", "8b", 0.2416, 0.3062, 0.2344], ["O", "4a", 0, 0.0752, 0.2328], ["O", "8b", 0.1369, 0.1678, 0.5429], ["O", "8b", 0.1378, 0.1701, 0.9266], ["O", "8b", 0.1695, 0.4918, 0.7356]], "relaxed_in": "r²SCAN+rVV10", "starting_structure": "a calculated one from the Materials Project"}, "ground_state": {"method": "r²SCAN+rVV10", "program": "dft", "energy_above_hull_meV_per_atom": 8, "magnetic_order": "none"}, "notes_on_the_results": {"notes": ["The Born charges, as means over directions and each element's atoms, are 6.02 for Ti, 4.65 for I and −2.19 for O. A line's dipole needn't follow from the mean Born charges, since their principal values run from 4.31 to 7.71 for Ti, from 3.53 to 5.47 for I and from −6.01 to −0.72 for O."]}, "run_times": {"this_property": ["r²SCAN+rVV10 finite-difference Γ-point phonons with their ground state (20 atoms, 60 k-points): 5.1 min on 16 vCPUs (Intel Xeon).", "r²SCAN DFPT permittivity and Born charges with their ground state (20 atoms, 60 k-points, further k-points of its own for the field's response): 39 s on 16 vCPUs (AMD EPYC).", "Together these used 91 vCPU-minutes."]}}